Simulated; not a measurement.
{"formula": "SrPt2GeSi", "space_group": "P4/nmm", "property": "Bader charges", "method": {"name": "r²SCAN, with Bader's analysis of the density", "program": "our DFT code", "known_error": "In our tests on over 100 crystals, our DFT code's and VASP's mean charges of an element differed by 0.01 e in the median, and by about 0.3 e at most, in perchlorates, where our DFT code's match a calculation with all the electrons."}, "notes": ["Sites are numbered by element in the order of the structure's list, and are given only where an element's atoms differ by 0.05 e or more.", "A Bader charge is not an oxidation state: in a salt it's usually smaller, and in an alloy it also counts how the atoms share the space.", "Our own script averages the atoms' charges, and gives any maximum of the density on a bond between two like atoms of a non-metal or metalloid to those atoms.", "Electrons between the atoms, as in an electride, count as an atom's unless the density has a maximum there.", "The values leave out spin–orbit coupling."], "caution": "The crystal's structure or ground state is in some doubt; see the notes after the results.", "structure": {"origin_choice": 2, "cell": {"a": 4.32, "c": 10.191}, "sites": [["Sr", "2c", 0.25, 0.25, 0.2561], ["Pt", "2a", 0.75, 0.25, 0], ["Pt", "2c", 0.25, 0.25, 0.614], ["Ge", "2c", 0.25, 0.25, 0.8683], ["Si", "2b", 0.75, 0.25, 0.5]], "relaxed_in": "r²SCAN", "starting_structure": "a calculated one from the Open Quantum Materials Database"}, "values": {"mean_charges_e": {"Sr": 1.41, "Pt": -1.29, "Ge": 0.28, "Si": 0.89}, "charges_of_unlike_sites_e": {"Pt1": -0.83, "Pt2": -1.75}, "mean_basin_volumes_Å3": {"Sr": 17.2, "Pt": 24.2, "Ge": 16.6, "Si": 12.9}}, "ground_state": {"method": "r²SCAN", "program": "our DFT code", "energy_above_hull_meV_per_atom": 20, "magnetic_order": "none"}, "notes_on_the_results": {"notes": ["The remaining notes are on the crystal's structure and ground state.", "Another structure of this formula, one from OQMD in space group P4/nmm too but with its atoms arranged differently, lies 9 meV per atom below the crystal."]}, "run_times": {"this_property": ["Our DFT code, r²SCAN single point with Bader charges (10 atoms, 486 k-points): 29 s on 4 vCPUs (AMD EPYC)."]}}